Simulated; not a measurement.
{"material": "amorphous SiO₂/largely crystalline HfO₂ with an oxide layer of 50% Ag and 50% Dy", "family": "dipole layers between amorphous silica and largely crystalline hafnia", "design": {"dopant": "Ag", "codopant": "Dy", "share": 50}, "added_cations_1e14_per_cm2": {"Ag": 3.63, "Dy": 3.63}, "method": "Learned potentials made this structure. NEP89 quenched the two films, and PET-MAD relaxed them, and then, with every mass set to 25 u, melted the middle of the stack at 5000 K, held it at 3200 K for 4.5 ps, cooled it to 1400 K in 9 ps and then to 100 K, and relaxed it. r²SCAN in our DFT code at 500 eV (PAW, Γ point, dipole correction) then relaxed it for up to 12 steps, towards 0.12 eV/Å. Atoms tagged 0 stayed where the potentials put them, and those tagged 2 moved as one body. The undoped stacks' and crystalline oxides' values were calculated beforehand in our DFT code, with the same PAW files. A threshold shift is the vacuum step of a blank, which is the same stack with a layer of HfO₂, less this stack's. The learned potential is poor for open 4f shells, so it melted Y in place of Dy, and only the DFT relaxation tells the two apart. There Dy is trivalent, with its 4f electrons held in the core, so their levels are left out of the gap.", "check_against_measurements": "This method missed its check: for six elements, differences between mean shifts were 0.32 V off, where 0.25 was allowed and predicting no change gives 0.44. That supports a large change's direction, and not its size. The other quantities are unchecked. No measured shift was compared for Ag. Measured with Dy alone, in other stacks: about −0.25 V from a 1 nm cap, of which an unknown share reached the interface (Van Elshocht et al., Journal of Vacuum Science and Technology B 27, 209, 2009).", "limits": "There is no silicon channel, gate metal or fixed charge, and the layer was put at the interface by hand. The potentials have no explicit long-range electrostatics. PET-MAD's energies favour large dipoles more than r²SCAN's do, so it probably exaggerates differences between layers. The slab's free faces can set its gap. The melt's height is fixed by an assumed volume for each oxide, which the added thickness mostly repeats.", "note": "This is one small glass. Its step scatters from glass to glass by 0.6 to 1.2 V, depending on the layer, so only the mean of many is a prediction. A state's shares are as our DFT code divides it among the atoms, and another division would give other shares.", "caution": "Some of these results are doubtful; see the notes after them.", "zero_of_the_shifts": "The blank only adds HfO₂ to HfO₂, which should shift nothing, yet its vacuum step lies 0.26 ± 0.05 V from that of the stack with no layer, for an unknown cause. So the zero of these shifts is unsure by about that much, and those from the blank were mostly more negative than the measured ones.", "threshold_shift_of_all_cells_V": {"mean": -0.834, "standard_error": 0.084, "cells": 120, "mean_from_the_stack_with_no_layer": -0.566}, "r2SCAN": {"vacuum_step_hafnia_less_silica_eV": 0.26, "slab_gap_eV": 2.604, "highest_filled_state_shares": {"O": 0.47, "Si": 0.0, "Hf": 0.02, "Ag": 0.5, "Dy": 0.01}, "lowest_empty_state_shares": {"O": 0.46, "Si": 0.04, "Hf": 0.05, "Ag": 0.38, "Dy": 0.08}, "threshold_shift_V": -1.677, "largest_force_left_eV_per_angstrom": 0.115, "dopants": {"Ag": {"effective_coordination_number": 3.01, "oxygen_bond_angstrom": 2.224, "share_of_its_oxygens_on_Si": 0.4, "share_of_its_oxygens_on_Hf": 0.6}, "Dy": {"effective_coordination_number": 5.01, "oxygen_bond_angstrom": 2.238, "share_of_its_oxygens_on_Si": 0.5, "share_of_its_oxygens_on_Hf": 0.5}}, "Si_O_Si_bridges": 45, "oxygens_on_one_Si": 6, "O_O_bonds": 0}, "structure_from_the_learned_potentials": {"cell_angstrom": [10.5, 10.5, 29.0], "elements": "O O O O O O Si O O O O O Si Si O O Si O O Si O O Si Si O O O Si O Si Si O O O O O Si O O O Si O O Si Si Si O Si Si Si Si Si O O Si Si O O O O O Si O O Si O O O O O O O Hf O Hf Hf O Hf Hf Hf O Hf O O O O O O O Hf Hf O Hf Hf O O O O Hf O O O Hf O O O O Hf O O O O O Hf O O O Hf Hf Hf O Hf O O O Hf Hf O O O O O O O O O O Hf Hf O O O Hf O Ag O O Dy O O Ag O Dy O O Dy Ag Ag Dy O", "tags": "1101110100001111010000111111010101100110101000101111100111111001100000012111212122221221212121112122112121121112211121111222212211221222212111221111111111111111", "positions_angstrom": [[0.346, 5.85, 11.635], [3.269, 10.263, 12.703], [5.738, 10.232, 6.36], [5.259, 4.479, 12.801], [2.996, 5.515, 13.638], [4.529, 0.998, 10.739], [6.43, 6.566, 7.588], [8.727, 5.374, 13.41], [1.25, 0.537, 7.473], [0.655, 1.933, 5.353], [3.642, 8.702, 6.798], [6.142, 5.999, 9.11], [6.016, 3.052, 13.11], [4.982, 6.628, 10.099], [10.078, 1.292, 9.131], [5.803, 9.809, 12.502], [0.728, 7.141, 7.989], [2.276, 1.911, 9.492], [9.621, 7.134, 5.442], [8.644, 1.46, 8.327], [10.139, 5.967, 7.746], [3.02, 0.403, 5.68], [3.779, 4.87, 12.296], [9.874, 0.727, 12.807], [9.0, 9.98, 13.389], [8.956, 1.225, 11.572], [9.612, 8.119, 11.59], [2.079, 4.056, 13.765], [0.461, 9.756, 5.247], [5.968, 8.198, 12.702], [0.999, 1.764, 8.51], [3.979, 5.598, 10.89], [2.16, 6.698, 7.337], [0.841, 7.396, 9.584], [6.976, 2.858, 11.849], [4.944, 6.432, 6.874], [1.363, 0.512, 5.856], [7.899, 2.428, 9.435], [7.502, 7.85, 13.173], [7.773, 0.113, 8.101], [3.367, 0.705, 9.633], [8.379, 9.39, 5.931], [0.482, 4.406, 13.664], [7.14, 9.61, 6.988], [4.124, 10.233, 6.737], [3.674, 7.267, 7.509], [5.04, 1.74, 13.203], [10.28, 2.947, 6.337], [0.488, 7.369, 11.146], [9.057, 8.397, 13.109], [2.004, 9.733, 11.735], [8.327, 2.581, 11.006], [9.392, 3.77, 11.344], [0.056, 8.493, 7.394], [9.87, 8.713, 5.941], [4.715, 0.468, 12.257], [0.75, 0.122, 12.131], [1.716, 8.154, 11.92], [2.75, 3.586, 12.316], [5.136, 7.507, 13.892], [10.231, 1.785, 13.913], [9.252, 5.818, 6.39], [8.962, 2.128, 6.875], [5.665, 7.551, 11.234], [9.877, 4.833, 12.458], [9.746, 4.379, 5.746], [3.961, 7.389, 9.104], [6.796, 8.162, 7.651], [7.65, 5.815, 6.796], [4.055, 0.388, 8.231], [0.745, 3.134, 7.653], [2.53, 9.944, 10.224], [5.188, 6.667, 22.222], [8.669, 6.912, 20.051], [5.206, 0.418, 18.572], [8.53, 5.76, 18.242], [5.187, 2.783, 23.696], [6.946, 8.356, 19.641], [3.437, 4.079, 23.326], [1.766, 0.38, 18.41], [1.688, 2.784, 23.698], [6.938, 9.33, 23.323], [10.438, 0.3, 21.937], [6.937, 2.83, 21.741], [8.666, 1.697, 20.056], [5.19, 8.036, 23.694], [5.187, 10.476, 23.748], [1.771, 1.68, 20.085], [3.435, 2.829, 21.741], [1.671, 5.698, 18.151], [3.437, 9.33, 23.323], [6.886, 9.774, 18.101], [6.935, 4.08, 23.326], [10.439, 3.081, 19.659], [5.186, 1.692, 20.136], [6.875, 4.471, 18.043], [3.437, 0.302, 21.934], [3.571, 1.781, 18.105], [8.685, 6.666, 22.224], [10.441, 8.08, 21.737], [3.523, 7.079, 17.913], [8.789, 4.227, 19.621], [10.438, 9.327, 23.325], [1.721, 9.402, 19.849], [3.438, 5.552, 21.936], [1.724, 6.888, 19.934], [1.567, 0.618, 16.387], [1.687, 6.666, 22.221], [9.997, 7.774, 14.251], [0.041, 1.762, 18.21], [5.115, 6.906, 20.053], [8.688, 8.035, 23.695], [8.687, 10.476, 23.753], [6.94, 3.113, 19.595], [10.343, 6.899, 18.041], [5.171, 5.718, 16.152], [10.438, 2.827, 21.744], [8.65, 0.414, 18.361], [10.433, 8.285, 19.584], [3.411, 3.131, 19.609], [8.701, 9.424, 19.843], [5.188, 1.416, 22.223], [3.438, 8.079, 21.739], [1.687, 5.225, 23.749], [5.187, 5.226, 23.75], [5.204, 5.658, 18.339], [1.687, 1.416, 22.225], [8.689, 2.785, 23.698], [6.842, 1.746, 18.137], [5.167, 4.198, 19.845], [8.684, 5.225, 23.752], [6.936, 5.552, 21.936], [6.875, 7.002, 18.173], [6.941, 8.08, 21.738], [1.687, 8.034, 23.692], [6.94, 0.304, 21.935], [1.688, 10.475, 23.751], [3.456, 8.3, 19.584], [10.436, 4.08, 23.327], [5.181, 9.458, 19.977], [0.058, 4.408, 17.314], [9.008, 0.76, 16.395], [8.689, 1.417, 22.226], [10.435, 5.552, 21.938], [10.344, 9.367, 15.821], [1.77, 6.227, 16.11], [10.464, 9.714, 18.106], [6.823, 5.739, 14.684], [1.576, 4.225, 19.663], [3.42, 4.533, 18.033], [7.601, 1.993, 15.607], [2.26, 3.163, 15.045], [10.262, 5.934, 15.398], [8.304, 5.933, 16.179], [6.592, 3.447, 14.55], [0.216, 2.262, 16.022], [4.284, 3.145, 16.226], [2.558, 0.289, 14.665], [3.647, 7.026, 15.602], [3.536, 9.757, 18.052]]}, "structure_after_r2SCAN": {"cell_angstrom": [10.5, 10.5, 29.0], "elements": "O O O O O O Si O O O O O Si Si O O Si O O Si O O Si Si O O O Si O Si Si O O O O O Si O O O Si O O Si Si Si O Si Si Si Si Si O O Si Si O O O O O Si O O Si O O O O O O O Hf O Hf Hf O Hf Hf Hf O Hf O O O O O O O Hf Hf O Hf Hf O O O O Hf O O O Hf O O O O Hf O O O O O Hf O O O Hf Hf Hf O Hf O O O Hf Hf O O O O O O O O O O Hf Hf O O O Hf O Ag O O Dy O O Ag O Dy O O Dy Ag Ag Dy O", "tags": "1101110100001111010000111111010101100110101000101111100111111001100000012111212122221221212121112122112121121112211121111222212211221222212111221111111111111111", "positions_angstrom": [[0.323, 5.685, 11.525], [3.231, 10.098, 12.62], [5.738, 10.232, 6.36], [5.23, 4.312, 12.684], [2.968, 5.309, 13.538], [4.516, 0.863, 10.73], [6.43, 6.566, 7.588], [8.692, 5.208, 13.297], [1.25, 0.537, 7.473], [0.655, 1.933, 5.353], [3.642, 8.702, 6.798], [6.142, 5.999, 9.11], [5.971, 2.896, 13.058], [4.949, 6.569, 10.089], [10.076, 1.294, 9.114], [5.774, 9.692, 12.55], [0.728, 7.141, 7.989], [2.271, 1.863, 9.498], [9.621, 7.134, 5.442], [8.644, 1.46, 8.327], [10.139, 5.967, 7.746], [3.02, 0.403, 5.68], [3.744, 4.697, 12.188], [9.806, 0.548, 12.694], [8.967, 9.789, 13.286], [8.874, 1.026, 11.454], [9.548, 7.936, 11.492], [2.052, 3.846, 13.65], [0.461, 9.756, 5.247], [5.919, 8.074, 12.719], [0.999, 1.764, 8.51], [3.958, 5.483, 10.806], [2.16, 6.698, 7.337], [0.853, 7.355, 9.569], [6.932, 2.67, 11.808], [4.944, 6.432, 6.874], [1.363, 0.512, 5.856], [7.859, 2.403, 9.398], [7.455, 7.68, 13.123], [7.773, 0.113, 8.101], [3.339, 0.632, 9.634], [8.379, 9.39, 5.931], [0.468, 4.235, 13.555], [7.14, 9.61, 6.988], [4.124, 10.233, 6.737], [3.674, 7.267, 7.509], [4.965, 1.61, 13.186], [10.28, 2.947, 6.337], [0.455, 7.226, 11.116], [9.009, 8.206, 13.018], [1.96, 9.593, 11.658], [8.286, 2.433, 10.977], [9.388, 3.582, 11.28], [0.056, 8.493, 7.394], [9.87, 8.713, 5.941], [4.679, 0.327, 12.248], [0.695, -0.023, 12.013], [1.676, 8.02, 11.891], [2.717, 3.415, 12.172], [5.092, 7.355, 13.884], [10.139, 1.637, 13.773], [9.252, 5.818, 6.39], [8.962, 2.128, 6.875], [5.588, 7.483, 11.238], [9.86, 4.669, 12.373], [9.746, 4.379, 5.746], [3.961, 7.389, 9.104], [6.796, 8.162, 7.651], [7.65, 5.815, 6.796], [4.055, 0.388, 8.231], [0.745, 3.134, 7.653], [2.49, 9.85, 10.151], [5.139, 6.249, 22.048], [8.634, 6.512, 19.869], [5.154, 0.015, 18.397], [8.477, 5.362, 18.094], [5.138, 2.365, 23.521], [6.898, 7.966, 19.472], [3.388, 3.661, 23.151], [1.713, -0.003, 18.258], [1.639, 2.365, 23.523], [6.89, 8.912, 23.148], [10.389, -0.118, 21.762], [6.888, 2.411, 21.566], [8.609, 1.285, 19.877], [5.141, 7.617, 23.519], [5.138, 10.057, 23.573], [1.727, 1.277, 19.917], [3.387, 2.41, 21.566], [1.628, 5.293, 17.991], [3.389, 8.911, 23.148], [6.839, 9.375, 17.916], [6.886, 3.661, 23.151], [10.383, 2.667, 19.522], [5.142, 1.286, 19.956], [6.829, 4.078, 17.88], [3.389, -0.117, 21.759], [3.528, 1.386, 17.937], [8.637, 6.247, 22.049], [10.392, 7.662, 21.562], [3.455, 6.681, 17.786], [8.749, 3.814, 19.44], [10.389, 8.909, 23.15], [1.663, 9.007, 19.679], [3.39, 5.134, 21.762], [1.66, 6.484, 19.762], [1.52, 0.334, 16.243], [1.638, 6.247, 22.046], [9.976, 7.541, 14.109], [-0.006, 1.375, 18.054], [5.06, 6.511, 19.886], [8.639, 7.616, 23.52], [8.638, 10.058, 23.578], [6.888, 2.704, 19.423], [10.302, 6.513, 17.834], [5.107, 5.404, 16.016], [10.39, 2.409, 21.569], [8.6, 0.026, 18.181], [10.386, 7.879, 19.406], [3.366, 2.727, 19.444], [8.662, 9.024, 19.647], [5.14, 0.998, 22.048], [3.39, 7.66, 21.564], [1.638, 4.807, 23.574], [5.138, 4.807, 23.575], [5.156, 5.264, 18.192], [1.638, 0.997, 22.05], [8.64, 2.366, 23.524], [6.783, 1.351, 17.954], [5.12, 3.793, 19.675], [8.635, 4.807, 23.577], [6.887, 5.133, 21.761], [6.818, 6.61, 18.018], [6.892, 7.662, 21.563], [1.638, 7.615, 23.518], [6.891, -0.115, 21.761], [1.64, 10.056, 23.576], [3.401, 7.91, 19.434], [10.388, 3.661, 23.153], [5.129, 9.064, 19.794], [0.0, 4.042, 17.086], [8.952, 0.462, 16.224], [8.641, 0.998, 22.052], [10.386, 5.133, 21.763], [10.365, 9.06, 15.671], [1.767, 5.819, 15.957], [10.424, 9.328, 17.918], [6.771, 5.556, 14.59], [1.513, 3.813, 19.466], [3.376, 4.133, 17.872], [7.529, 1.762, 15.51], [2.223, 2.868, 14.867], [10.224, 5.7, 15.308], [8.255, 5.617, 16.056], [6.569, 3.292, 14.477], [0.156, 1.991, 15.902], [4.223, 2.816, 16.056], [2.528, -0.021, 14.582], [3.592, 6.762, 15.546], [3.475, 9.351, 17.87]]}, "notes_on_the_results": {"known_limit": "Where our DFT code holds a lanthanide's 4f shell in the core, it uses pslibrary's PAW files with an added f projector. That projector was set by agreement with VASP, so a repeat in VASP isn't wholly independent. "}, "run_times": ["melt and quench of 2 cells with the learned potential PET-MAD, 64 runs (160 atoms): 2,062 to 4,887 s each on 4 vCPUs (AMD EPYC, Intel Xeon).", "r²SCAN relaxation in our DFT code, 120 runs (160 atoms): 135 to 909 s each on 16 vCPUs (AMD EPYC, Intel Xeon).", "HSE06 single point in our DFT code, 3 runs (160 atoms): 547 to 818 s each on 16 vCPUs (AMD EPYC)."]}